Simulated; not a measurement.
{"formula": "Sn7F16", "space_group": "C2/c", "property": "band gap under pressure", "method": {"name": "r²SCAN+rVV10, from cells of slightly less and more volume with the shape and atoms relaxed, at 0 K", "program": "dft", "known_error": "In our tests of r²SCAN on nine mostly stiff crystals without moments, the gap's dE/d ln V was on average 1.0 eV from the measured one and its dE/dP 7 meV per GPa, though a soft crystal's error per GPa can be many times that."}, "notes": ["Its molecules, chains or layers are only weakly bound to one another, so the modulus, and any slope per GPa, is rough.", "The slopes leave out spin–orbit coupling, which can change them.", "The remaining notes are on the crystal's structure and ground state.", "The gap of a halide in r²SCAN+rVV10 is typically 25 to 35% too narrow, by our tests."], "structure": {"cell": {"a": 18.137, "b": 7.657, "c": 10.923, "beta": 91.33}, "sites": [["Sn", "4e", 0, 0.1671, 0.25], ["Sn", "8f", 0.0725, 0.3299, 0.8909], ["Sn", "8f", 0.1463, 0.1034, 0.5286], ["Sn", "8f", 0.2068, 0.4116, 0.1787], ["F", "8f", 0.038, 0.1607, 0.0823], ["F", "8f", 0.0739, 0.0126, 0.7927], ["F", "8f", 0.0724, 0.3489, 0.2967], ["F", "8f", 0.1301, 0.4915, 0.014], ["F", "8f", 0.1527, 0.3603, 0.7516], ["F", "8f", 0.1605, 0.16, 0.9568], ["F", "8f", 0.2212, 0.0075, 0.6567], ["F", "8f", 0.2362, 0.1289, 0.4064]], "relaxed_in": "r²SCAN+rVV10", "starting_structure": "a guess, made by putting other elements into another crystal's structure, and relaxing or resizing it with learned potentials"}, "values": {"gap_slope_with_pressure_meV_per_GPa": -106, "gap_slope_with_log_volume_eV": 2.33, "least_direct_gap_slope_with_log_volume_eV": 2.37, "hydrostatic_bulk_modulus_GPa": 21.9}, "ground_state": {"method": "r²SCAN+rVV10", "program": "dft", "energy_above_hull_meV_per_atom": 5, "band_gap_eV": 3.58, "band_gap_with_spin_orbit_eV": 3.57, "magnetic_order": "none"}, "notes_on_the_results": {"notes": ["With 2% less and more volume (steps of 0.02 in ln V), and the shape and atoms relaxed, the pressure changes by +0.48 and −0.40 GPa, which is a bulk modulus of 21.9 GPa. Each 1% of volume changes a by 0.49%, b by 0.43% and c by 0.08%, and the angles too.", "The r²SCAN+rVV10 gap changes by −46 meV when squeezed and by +47 meV when stretched, so dE/d ln V is 2.33 eV and dE/dP is −106.1 meV per GPa.", "The least direct gap changes by −47 meV when squeezed and by +48 meV when stretched, so its dE/d ln V is 2.37 eV and its dE/dP is −107.8 meV per GPa."]}, "run_times": {"this_property": ["r²SCAN+rVV10 relaxation in a fixed cell, 9 runs (46 atoms, 48 k-points): from 29 s (1 step) to 2.2 min (7 steps) on 16 vCPUs (Intel Xeon), summing to 12 min.", "r²SCAN+rVV10 single point with band energies, 3 runs (46 atoms, 18 k-points): from 20 s to 25 s (both of those: bands at 20 k-points) on 16 vCPUs (Intel Xeon), summing to 66 s.", "Together these used 3.5 vCPU-hours."]}}